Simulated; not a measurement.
{"formula": "LaAuSn", "space_group": "F-43m", "property": "infrared spectrum", "method": {"name": "r²SCAN, from the harmonic vibrations at Γ and the Born charges", "program": "dft", "known_error": "In our tests of r²SCAN on 200 measured infrared and Raman lines of 41 crystals, half of the frequencies were within 1.6% and nine in ten within 7%, soft ones worst, but no intensity was compared with a measurement."}, "notes": ["By symmetry, the optical modes are 2T2, seen in both Raman and infrared spectra.", "The lines are at their harmonic, transverse frequencies. Stability away from Γ wasn't calculated. Intensities are areas, averaged over directions and for a mole of the formula as it's written. A relative one has the largest as 100. Only the main shares of the kinetic energy are given.", "The remaining notes are on the crystal's structure and ground state.", "The ground state's two gaps alone don't show whether spin–orbit coupling has inverted the bands.", "In an intermetallic compound, boride, carbide or silicide of a transition metal, the gap in r²SCAN can be too wide as well as too narrow.", "With spin–orbit coupling a gap in r²SCAN is usually too narrow, unless the bands are inverted, so it needn't be nearer the real one than the gap without."], "caution": "Some of these results are doubtful; see the notes after them.", "structure": {"cell": {"a": 6.967}, "sites": [["La", "4a", 0, 0, 0], ["Au", "4c", 0.25, 0.25, 0.25], ["Sn", "4b", 0.5, 0.5, 0.5]], "relaxed_in": "r²SCAN", "starting_structure": "a calculated one from the Open Quantum Materials Database"}, "values": {"infrared_active_lines": 2, "strongest_line_cm-1": null}, "ground_state": {"method": "r²SCAN", "program": "dft", "energy_above_hull_meV_per_atom": 0, "magnetic_order": "none"}, "notes_on_the_results": {"notes": ["In r²SCAN the gap is only 0.26 eV, under the 0.3 eV that we ask of an infrared spectrum. So the spectrum's numbers are only as calculated, and none but the number of lines counts as a value.", "The Born charges, as means over directions and each element's atoms, are 1.16 for La, −0.45 for Au and −0.71 for Sn. A flat surface's strongest phonon polariton, at which the permittivity is −1, lies at 137 cm⁻¹.", "Spin–orbit coupling more than halves the gap in r²SCAN, so these values, which leave it out, may be far off."]}, "run_times": {"this_property": ["r²SCAN DFPT Γ-point phonons, permittivity and Born charges with their ground state (3 atoms, 432 k-points, 22×22×22 k-mesh for the density and further k-points of its own for the field's response): 43 s on 4 vCPUs (AMD EPYC)."]}}